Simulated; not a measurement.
{"material": "amorphous Ta₄₆Ti₃₁Pb₂₃ oxide", "nominal_atomic_percent": {"O": 66.67, "Pb": 7.67, "Ta": 15.33, "Ti": 10.33}, "how_its_cells_were_made": "The learned potential PET-MAD-S 1.6 cooled 6 melts of about 102 atoms (starting temperature 4000 to 4400 K) at 89 to 97 K/ps, with its pressure corrected to DFT's, to 45% of their starting temperature, and then to 300 K in a few ps. VASP, in r²SCAN+rVV10 without spin, then relaxed each glass's atoms and volume at 0 K. Springs kept the hot anions from pairing. So fast a quench leaves more disorder than a real glass has, and the composition may really crystallise or unmix.", "cell": "Number 1 of 6. One cell's values scatter about the glass's.", "atoms_in_the_cell": {"O": 68, "Pb": 8, "Ta": 16, "Ti": 10}, "structure": {"method": "A learned potential's quench, last relaxed in r²SCAN+rVV10 by our DFT code.", "cubic_cell_side_angstrom": 11.351, "positions_angstrom": {"O": [[3.86, 7.35, 1.29], [1.53, 2.8, 5.4], [7.62, 1.92, 6.22], [1.56, 9.45, 10.66], [3.28, 2.29, 10.1], [5.81, 5.28, 8.94], [8.05, 11.22, 7.84], [9.7, 3.0, 11.34], [8.5, 6.67, 4.36], [8.36, 9.73, 2.07], [8.96, 4.46, 9.18], [1.15, 1.83, 2.79], [2.58, 7.48, 9.27], [4.44, 2.51, 5.09], [7.21, 7.1, 7.23], [5.18, 7.58, 9.99], [0.2, 5.26, 7.91], [6.01, 9.35, 8.03], [4.5, 6.48, 7.12], [4.36, 9.51, 2.9], [10.79, 10.56, 0.64], [9.63, 1.2, 2.06], [0.71, 4.19, 10.24], [7.71, 9.64, 10.07], [6.12, 0.71, 1.84], [10.22, 7.24, 6.22], [3.93, 10.48, 5.35], [4.0, 10.02, 9.7], [4.98, 8.04, 5.09], [8.33, 4.88, 6.76], [1.61, 0.1, 4.75], [5.54, 9.67, 0.59], [3.62, 0.5, 3.11], [10.59, 7.09, 9.15], [7.37, 9.51, 5.66], [3.87, 6.17, 3.74], [5.82, 4.18, 2.87], [1.74, 6.59, 6.48], [1.42, 2.94, 7.9], [10.27, 5.86, 11.33], [8.67, 4.25, 4.22], [2.27, 11.35, 8.7], [0.76, 1.29, 0.11], [11.13, 4.33, 2.4], [0.74, 9.05, 7.75], [3.33, 5.16, 10.54], [9.85, 11.1, 5.85], [10.3, 7.35, 2.24], [1.75, 10.02, 2.21], [5.88, 0.19, 9.85], [11.2, 4.77, 5.43], [6.22, 3.54, 7.22], [6.04, 5.26, 5.11], [9.87, 0.59, 9.64], [4.44, 1.44, 7.83], [7.88, 0.5, 3.95], [9.97, 2.56, 7.22], [3.58, 9.03, 7.25], [3.16, 3.42, 3.11], [5.96, 0.12, 6.13], [3.3, 0.14, 0.38], [7.64, 2.19, 9.2], [6.41, 7.0, 2.7], [2.9, 4.83, 8.11], [3.13, 4.86, 5.53], [2.37, 8.29, 4.57], [8.24, 5.17, 1.75], [8.18, 0.58, 0.15]], "Pb": [[10.45, 2.58, 3.92], [11.31, 0.72, 7.56], [9.54, 8.66, 0.27], [2.0, 7.02, 0.19], [8.5, 8.77, 7.83], [1.6, 3.46, 1.24], [7.59, 3.8, 10.97], [9.55, 8.64, 3.99]], "Ta": [[2.47, 1.79, 4.08], [2.69, 10.06, 4.04], [1.51, 4.39, 6.56], [5.78, 9.36, 10.03], [8.0, 0.18, 2.1], [8.32, 3.12, 7.66], [7.22, 5.38, 3.38], [10.15, 1.24, 0.05], [6.27, 5.58, 7.02], [5.35, 9.55, 6.24], [4.62, 10.98, 1.62], [0.2, 7.23, 7.49], [8.04, 0.02, 5.82], [2.45, 9.4, 8.66], [4.12, 6.13, 9.14], [1.34, 10.79, 0.56]], "Ti": [[3.4, 6.87, 5.48], [4.42, 4.25, 4.1], [9.49, 5.44, 5.43], [7.76, 0.3, 9.57], [3.91, 0.72, 9.39], [5.54, 1.95, 6.48], [10.58, 5.2, 9.62], [10.05, 5.62, 1.73], [2.26, 3.65, 9.4], [4.7, 7.59, 2.8]]}}, "density": {"method": "The volume that VASP's r²SCAN+rVV10 gave after the learned potential's quench.", "known_error": "It was 4% from the measured density (root mean square) in 45 oxide glasses and dense films.", "g_per_cm3": 6.95}, "thermal_conductivity": {"method": "Calculated by the harmonic theory of Allen and Feldman, in r²SCAN+rVV10 without spin, by our plane-wave PAW DFT code. That relaxed the cell's atoms again at its volume, to 0.003 eV/Å, and found its force constants by perturbation theory, at 500 eV and Γ. They were interpolated to 4×4×4 wavevectors, with the long-ranged forces of the Born charges. A mode's diffusivity sums its couplings to the others by the heat flux, and we gave that sum's delta function a Gaussian's standard deviation of 1 meV, which is four spacings of the lower half of the modes. The modes have Bose–Einstein statistics, and the structure is frozen at every temperature. Anharmonicity, the long free paths of sound waves, any electrons' heat and a film's interfaces are left out.", "known_error": "It usually reads low, and it failed its check on films. For about 55 bulk oxide glasses at room temperature, it gave a median 0.8 of the measured value, and 0.65 to 1.1 for eight in ten. About a quarter of those were measured as diffusivities, which we multiplied by our own heat capacities. For 19 oxide and nitride films the median was 0.8 too, but that range was 0.5 to 1.6, and it predicted the changes between one laboratory's films no better than assuming none. In–Zn and In–Ga–Zn oxides read 0.45 to 0.75, and no oxide of Hf or Zr could be checked. Other temperatures are nearly unchecked, and the cold values can be much lower still, as Si₃N₄'s was at 100 K.", "at_300_k_w_per_m_k": 0.63, "along_x_y_and_z_at_300_k_w_per_m_k": [0.588, 0.636, 0.667], "by_temperature_w_per_m_k": {"100 K": 0.311, "150 K": 0.43, "200 K": 0.518, "250 K": 0.583, "300 K": 0.63, "400 K": 0.691, "500 K": 0.726, "600 K": 0.747}}, "dielectric_response": {"method": "Perturbation theory in r²SCAN+rVV10 by our DFT code, on a shifted 2×2×2 mesh, with the ions' part from the harmonic modes at Γ. One soft mode can dominate that part in a cell.", "known_error": "These weren't themselves checked against measurements. In 356 oxide cells both constants were a median 2% above those of a method in VASP, whose static constant erred by about 25% against measured oxides. That one was 1.6 to 1.8 times too high for five of nine films with much La or Zr, and only 0.4 to 0.6 of the four highest measured constants, those of Nb₂O₅, SrTa₂O₆, LaLuO₃ and a bismuth borate.", "electronic_dielectric_constant": 4.65, "static_dielectric_constant": 23.2, "mean_born_charges_e": {"O": -2.57, "Pb": 3.32, "Ta": 6.15, "Ti": 5.01}}, "run_times": ["r²SCAN+rVV10 relaxation, perturbation theory with a field and Allen–Feldman sums in our DFT code (102 atoms): 671 s on 16 vCPUs (AMD EPYC)."]}